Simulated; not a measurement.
{"formula": "C18H30CoN8O10", "space_group": "P-1", "property": "effective masses", "method": {"name": "r²SCAN+rVV10 without spin–orbit coupling or phonons, as the bare bands' conductivity masses, averaged over each edge's carriers at 300 K", "program": "The DFT code and BoltzTraP2 26.3.1"}, "notes": ["A carrier's mass is the harmonic mean over directions.", "The distance to the next band is the least at one k-point, among the states within 0.1 eV of the edge.", "A density-of-states mass is that of one band with both spins which would hold as many carriers.", "The moments are held in their order, which a real crystal may have lost at 300 K. Another order, even of nearly the same energy, can halve or double a heavy mass.", "Values are capped at 50 mₑ. A heavier mass is only rough, and the interpolation's noise can make it far too light.", "Coordinates of k are in the reciprocal axes of the conventional cell.", "The remaining notes are on the crystal's structure and ground state.", "Without a U, the gap in r²SCAN+rVV10 of a compound with moments on an open d shell can be several times too narrow.", "r²SCAN+rVV10 can choose the wrong magnetic order, or give one to a crystal that really has none."], "caution": "Some of these results are doubtful; see the notes after them.", "structure": {"cell": {"a": 7.74, "b": 8.722, "c": 9.939, "alpha": 66.25, "beta": 70.4, "gamma": 81.76}, "sites": [["Co", "1a", 0, 0, 0], ["C", "2i", 0.0661, 0.3901, 0.169], ["C", "2i", 0.1042, 0.5347, 0.7881], ["C", "2i", 0.1092, 0.3614, 0.8286], ["C", "2i", 0.2021, 0.6607, 0.0494], ["C", "2i", 0.2045, 0.968, 0.3927], ["C", "2i", 0.2209, 0.4891, 0.0888], ["C", "2i", 0.2547, 0.3963, 0.4473], ["C", "2i", 0.2696, 0.6344, 0.7097], ["C", "2i", 0.4044, 0.9663, 0.3037], ["O", "2i", 0.1222, 0.2973, 0.5215], ["O", "2i", 0.1345, 0.0168, 0.7737], ["O", "2i", 0.252, 0.0296, 0.0195], ["O", "2i", 0.4515, 0.8782, 0.2213], ["O", "2i", 0.4851, 0.9485, 0.6868], ["N", "2i", 0.0389, 0.7347, 0.0897], ["N", "2i", 0.2371, 0.5614, 0.4054], ["N", "2i", 0.4276, 0.3305, 0.4073], ["N", "2i", 0.4267, 0.5669, 0.6682], ["H", "2i", 0.0749, 0.2565, 0.1952], ["H", "2i", 0.1245, 0.1206, 0.6866], ["H", "2i", 0.1084, 0.6109, 0.4335], ["H", "2i", 0.1218, 0.0017, 0.3149], ["H", "2i", 0.1623, 0.8419, 0.476], ["H", "2i", 0.1754, 0.054, 0.4523], ["H", "2i", 0.2389, 0.299, 0.7964], ["H", "2i", 0.2686, 0.9891, 0.7482], ["H", "2i", 0.2541, 0.7678, 0.6883], ["H", "2i", 0.3038, 0.9536, 0.1007], ["H", "2i", 0.3185, 0.7438, 0.9818], ["H", "2i", 0.3545, 0.4341, 0.0527], ["H", "2i", 0.3464, 0.6381, 0.3408], ["H", "2i", 0.359, 0.0678, 0.9239], ["H", "2i", 0.44, 0.21, 0.4106]], "relaxed_in": "r²SCAN+rVV10", "starting_structure": "a measured one from the Crystallography Open Database"}, "values": {"electron_mass_mₑ": 20, "electron_masses_by_direction_mₑ": {"at 16° from a": 8.7, "at 8° from b": 35, "at 4° from the normal to the ab plane": "over 50"}, "electron_density_of_states_mass_mₑ": 6.0, "effective_density_of_conduction_states_at_300_K_per_cm3": 3.7e+20, "conduction_bottom_at": "zone-boundary point k = (0, 0, 0.5)", "distance_to_the_next_conduction_band_of_its_spin_eV": 0.04, "distance_to_the_conduction_bottom_of_the_other_spin_eV": 0.07, "hole_mass_mₑ": "over 50", "hole_masses_by_direction_mₑ": {"at 3° from b": "over 50", "at 10° from a": "over 50", "at 3° from the normal to the ab plane": "over 50"}, "hole_density_of_states_mass_mₑ": 17, "effective_density_of_valence_states_at_300_K_per_cm3": 1.7e+21, "valence_top_at": "zone-boundary point k = (0.5, 0.5, 0.5)", "distance_to_the_next_valence_band_of_its_spin_eV": 0.04, "distance_to_the_valence_top_of_the_other_spin_eV": 0.4}, "ground_state": {"method": "r²SCAN+rVV10", "program": "dft", "energy_above_hull_meV_per_atom": 156, "magnetic_order": "ferromagnetic", "kind_of_order_is_decided_in_this_method": false}, "notes_on_the_results": {"notes": ["Electrons, whose edge lies at the zone-boundary point k = (0, 0, 0.5): 8.69 mₑ at 16° from a, 34.8 at 8° from b and 140 at 4° from the normal to the ab plane, with a harmonic mean of 19.9. Their density-of-states mass, that of one band with both spins which would hold as many carriers as all their valleys do, is 6.04 mₑ. At the edge's own wavevector, the next band of its spin lies 0.17 eV higher. Among the states within 0.1 eV of the edge, that vertical distance falls to about 0.04 eV. The other spin's edge lies about 0.07 eV higher.", "The valence band comes within 0.02 eV of its top at the zone-boundary point k = (0, 0, 0.5) too.", "Holes, whose edge lies at the zone-boundary point k = (0.5, 0.5, 0.5): 360 mₑ at 3° from b, 1500 at 10° from a and 3900 at 3° from the normal to the ab plane, with a harmonic mean of 810. Their band comes within 0.02 eV of that edge at the zone-boundary point k = (0, 0, 0.5), where the gap counts as direct. Their density-of-states mass, that of one band with both spins which would hold as many carriers as all their valleys do, is 16.5 mₑ. At the edge's own wavevector, the next band of its spin lies 0.07 eV lower. Among the states within 0.1 eV of the edge, that vertical distance falls to about 0.04 eV. The other spin's edge lies about 0.40 eV lower.", "HSE06 puts the valence top near k = (0.33, 0.33, 0), so the holes' masses may differ from these.", "The gap of these bands, 1.86 eV, is well under HSE06's, 3.57, but HSE06 can overstate the gaps of such compounds, so either may be the nearer.", "The remaining notes are on the crystal's structure and ground state.", "Its volume ends 5% smaller than in the measured structure from which it began. The calculation leaves out thermal and zero-point expansion.", "The magnetic order is undecided, since the lowest states are too close to rank with confidence. The spins lie 7.7 Å or more apart and hardly couple, so they would be paramagnetic at all but the lowest temperatures."], "on_the_method": {"known_error": "We have no test on magnets or on crystals of molecules or on bands as narrow as its electrons' and holes', whose masses depend strongly on the functional, and whose real carriers often hop as small polarons."}}, "run_times": {"this_property": ["r²SCAN+rVV10 single point with band energies, 5 runs (67 atoms, 72 k-points, spin-polarised): from 50 s (bands at 7 k-points) to 8.4 min (bands at 320 k-points) on 16 vCPUs, summing to 23 min.", "BoltzTraP2, band interpolation and Boltzmann transport (67 atoms, 8 bands, 259 irreducible k-points): 5 s on 4 vCPUs (AMD EPYC).", "Together these used 6.0 vCPU-hours."]}}